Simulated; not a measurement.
{"title": "On fluorinated monoclinic ZrO₂(-111), with 18.0 F per nm², one Zr atom takes 4 hfac in exchange for the surface's halide", "sort": "ligand exchange", "process": "A model of a step in thermal atomic layer etching. Materials and reagents are varied systematically, so this pair needn't be a known or workable etch.", "surface": "fluorinated monoclinic ZrO₂(-111), with 18.0 F per nm². The reacting atom is one of the top Zr atoms, chosen for its bonds to F. As prepared it has 5 F and 3 O as neighbours, of which 1 F is terminal. But the starting surface here is a rebuilt form that a search found, 0.85 eV below the prepared one in r²SCAN+rVV10, in which the Zr atom has already come out onto the surface, 6.4 Å from its site, and has 6 F as neighbours. An O and an F have also traded sites 8 Å from that atom, which gives 0.2 eV of that gain.", "notation": "Each energy is that of its equation's right side less the left, so it's negative where energy is released. What isn't in square brackets is a gas. hfac is hexafluoroacetylacetonate.", "series": [{"series": "On fluorides and fluorinated surfaces, a metal atom takes 4 hfac in exchange for the surface's halide", "what_changes": "the surface", "here": "fluorinated monoclinic ZrO₂(-111), with 18.0 F per nm²"}, {"series": "On fluorinated monoclinic ZrO₂(-111), with 18.0 F per nm², one Zr atom takes 4 of an anionic ligand in exchange for the surface's halide", "what_changes": "the ligand", "here": "hfac"}, {"series": "On fluorinated monoclinic ZrO₂(-111), with 18.0 F per nm², one Zr atom takes one hfac after another", "what_changes": "their number", "here": 4}, {"series": "On fluorides and fluorinated surfaces, a metal atom takes as many hfac as its valence", "what_changes": "the surface", "here": "fluorinated monoclinic ZrO₂(-111), with 18.0 F per nm²"}], "method": {"slab": "The slab was cut from the bulk crystal, with 3 trilayers, of which the lowest is held. Some of the top layer's O were each exchanged for two F, at places that were sought with the learned potential PET-MAD and ranked in r²SCAN+rVV10. That layer is an oxyfluoride, with about a quarter of the F below the surface. Its back has the same ending, which is held too. For this record DFT relaxed all but the 48 held atoms of the slab's 132 (Zr₃₆O₄₈F₄₈), in a periodic cell of 11.97 by 12.18 Å at 114° (1.33 nm²) that is 30 Å high.", "dft": "Plane-wave PAW DFT in our DFT code, with a cutoff of 570 eV (around which the plane waves fade out), the Γ point alone, Gaussian smearing of 0.02 eV and a dipole correction. Each gas is one molecule in a box, at the same cutoff. Structures were converged on r²SCAN+rVV10's own forces, to 0.03 eV/Å unless a doubt says otherwise, by our optimiser, in which a learned potential only chooses the next point. Each energy is then a single point with a search for lower electronic states, magnetic ones included. The values in HSE06-D3(BJ), rev-vdW-DF2, RPBE and ωB97M-V are such single points on r²SCAN+rVV10's structures, and not those methods' own minima or saddles. RPBE has no dispersion term, so can put a state that dispersion binds, as it does a large adsorbed molecule, far too high.", "search": "Each changed surface was searched with the potential PET-MAD-S 1.6, learned from r²SCAN without spin, with D3(BJ) added, in 528 to 768 relaxations from random starts, short hot dynamics, ligands placed anew and hops of anions. Only forms in which every ligand is whole and bonded to the reacting atom, and no other metal atom has moved by over 1.6 Å, were counted. Those counts include a deeper search, from new starts and with more moves of anions, for the starting surface, the surface with 3 hfac on its Zr atom and 3 F fewer, the surface with 4 hfac on its Zr atom and 4 F fewer and the surface without its Zr atom and 4 F. The prepared surface stays the start unless DFT puts another form over 0.1 eV lower. For the surface with 3 hfac on its Zr atom and 3 F fewer, DFT also relaxed a form that was found from another start, or on the matching slab of Hf. For the surface with 4 hfac on its Zr atom and 4 F fewer, DFT also relaxed a form that was found from another start, or on the matching slab of Hf. A further search began from a form of the state before that DFT had relaxed. The vacancy was also searched without the limit on moves, which found nothing over 0.1 eV below the given form. More starts were then made from these states' forms and their relatives' (with other ligands, or more or fewer, on this slab or a like one), and most were first relaxed and ranked with a second learned potential. Such a start led DFT to the given form of [the starting surface], [the surface with 3 hfac on its Zr atom and 3 F fewer] and [the surface without its Zr atom and 4 F]. This record's counts and times leave out that ranking, and the starts that weren't kept. Molecules' shapes and spins were searched with the learned potential OrbMol-v2. DFT relaxed the lowest one or few of each, and its own lowest is given. A lower form may exist."}, "known_errors": ["This sort missed our check against the temperatures at which chlorosilanes and TiCl₄ begin to etch fluoride powders, which tests only an order. Over 17 cases, the energy of an atom's whole removal from one flat face in r²SCAN+rVV10 put 28 of 38 like pairs (74%) in the measured order, where the mark was 75% and chance gives 50%. Those cases rest on seven slabs, and no other ligand or sort of surface was tested.", "A search with twice the effort and another seed led DFT to a form of one of the changed surfaces over 0.1 eV lower in 11 of 46 repeated cases (by up to 1.33 eV). Those repeats were made without any deeper search. On halides, slabs with 1.5 to 2.1 times the atoms changed 12 cases' energies by 0.076 eV on average (2.1% of their mean size), and by at most 0.22. VASP, on the same structures and where it found the same total moments, changed 26 cases' energies by 0.035 eV on average (1.3% of their mean size), and by at most 0.18. A finer k-mesh changed 24 cases' energies by 0.007 eV on average (0.2% of their mean size), and by at most 0.08.", "With two or more ligands on the atom, one search alone can miss a far lower form. ", "Molecules and crystals passed our check of the changes between like cases, against measured or tabulated enthalpies, which include the vibrations that these energies lack. r²SCAN+rVV10's mean errors, with their shares of the enthalpies' mean size, were 0.17 eV (5%) for 19 sublimations of halides, 0.10 eV (9%) for 13 gaseous dimers and adducts, 0.31 eV (33%) for 9 gas reactions that each exchange two to four F for Cl (half of it from InF₃ alone) and 0.33 eV (35%) for 4 reactions that form gaseous acetylacetonates. In the first two groups its values mostly lie above the enthalpies. On r²SCAN+rVV10's structures the four shares were 4, 8, 50 and 52% in HSE06-D3(BJ); 11, 10, 39 and 46% in rev-vdW-DF2; 43, 42, 41 and 53% in RPBE; 4, 5, 35 and 24% in ωB97M-V.", "Energies are electronic ones, extrapolated to no smearing, with no zero-point, thermal or entropy terms and no spin–orbit coupling. They hold for this slab and coverage, and the slab's size wasn't varied for this case.", "These are differences between minima. No barrier was calculated, nor any decomposition of the ligands, and each gas is the one written molecule, though some would condense or form larger ones."], "doubts": ["Some of these results are doubtful; see the notes after them."], "values": [{"quantity": "energy to take up the last ligand from its acid", "definition": "[the surface with 3 hfac on its Zr atom and 3 F fewer] + Hhfac → [the surface with 4 hfac on its Zr atom and 4 F fewer] + HF", "eV": {"r²SCAN+rVV10": 0.49, "HSE06-D3(BJ)": 0.7, "rev-vdW-DF2": 0.65, "RPBE": 1.87, "ωB97M-V": 0.44}, "agreement": "The 4 methods with dispersion agree on the sign, and span 0.26 eV, or 53% of r²SCAN+rVV10's value. RPBE, without dispersion, has the same sign as r²SCAN+rVV10."}, {"quantity": "energy for the atom to leave with its ligands", "definition": "[the surface with 4 hfac on its Zr atom and 4 F fewer] → [the surface without its Zr atom and 4 F] + Zr(hfac)₄", "eV": {"r²SCAN+rVV10": 2.71, "HSE06-D3(BJ)": 2.18, "rev-vdW-DF2": 1.64, "RPBE": -2.47, "ωB97M-V": 2.78}, "agreement": "The 4 methods with dispersion agree on the sign, and span 1.14 eV, or 42% of r²SCAN+rVV10's value. RPBE, without dispersion, has the opposite sign to r²SCAN+rVV10."}, {"quantity": "energy for the atom to leave as its plain halide", "definition": "[the starting surface] → [the surface without its Zr atom and 4 F] + ZrF₄", "eV": {"r²SCAN+rVV10": 2.66, "HSE06-D3(BJ)": 2.46, "rev-vdW-DF2": 2.09, "RPBE": 0.89, "ωB97M-V": 2.71}, "agreement": "The 4 methods with dispersion agree on the sign, and span 0.62 eV, or 23% of r²SCAN+rVV10's value. RPBE, without dispersion, has the same sign as r²SCAN+rVV10."}, {"quantity": "energy of the whole removal from this site", "definition": "[the starting surface] + 4 Hhfac → [the surface without its Zr atom and 4 F] + Zr(hfac)₄ + 4 HF", "eV": {"r²SCAN+rVV10": 2.05, "HSE06-D3(BJ)": 2.06, "rev-vdW-DF2": 1.89, "RPBE": 2.29, "ωB97M-V": 1.91}, "agreement": "The 4 methods with dispersion agree on the sign, and span 0.17 eV, or 8% of r²SCAN+rVV10's value. RPBE, without dispersion, has the same sign as r²SCAN+rVV10."}], "notes": ["With 3 hfac, 1 of the surface's own O has changed site. That state's energy includes this, on which the methods can differ much.", "With 3 hfac, the Zr atom has moved 6.5 Å from its place in the rebuilt surface.", "With 4 hfac, 1 of the surface's own O has changed site. That state's energy includes this, on which the methods can differ much.", "With 4 hfac, the Zr atom has moved 2.4 Å from its place in the rebuilt surface, and is already partly removed."], "states": {"about": "All of these are r²SCAN+rVV10's, unless a key names another method. An atom's number is its place in the cell, and a bonded neighbour is any atom within about 1.3 times the sum of the covalent radii. A slab's gap and edges are those of the whole thin slab at its k-points, surface states and underside included, so they aren't the material's own. Where a molecule has no bound empty level, its LUMO is a state of its box. The dipole is the whole cell's, and is positive where its positive end is on top. Numbers differ from state to state. Positions are those of the reacting atom, its ligands and their bonded neighbours, or of the atoms around a vacancy, with the vacuum along +z.", "each": [{"state": "the starting surface", "formula": "Zr₃₆O₄₈F₄₈", "other_starts_relaxed_by_dft_lie_higher_by_eV": [0.19, 0.33, 0.33, 0.37, 0.37, 0.43, 0.43, 0.85], "bonded_neighbours_Å": {"Zr112": "F128 1.89, F131 1.89, F95 1.90, F124 2.22, F130 2.22, F127 2.24"}, "bonds_that_tie_it_to_the_surface_Å": {"Zr112": [2.22, 2.22, 2.24]}, "bader_charges_e": {"Zr112": 2.82}, "gap_eV": {"r²SCAN+rVV10": 4.6, "HSE06-D3(BJ)": 5.74}, "band_edges_from_the_vacuum_eV": {"r²SCAN+rVV10": {"highest_filled": -9.79, "lowest_empty": -5.18}, "HSE06-D3(BJ)": {"highest_filled": -10.65, "lowest_empty": -4.91}}, "dipole_e_Å": -0.2, "positions_Å": "F95 0.27 -3.77 18.82; Zr112 -0.48 -2.16 18.16; F124 -1.20 -0.70 16.65; F127 0.88 -2.41 16.40; F128 -1.99 -1.82 19.26; F130 -1.85 -3.40 16.92; F131 0.73 -0.84 18.77"}, {"state": "the surface with 3 hfac on its Zr atom and 3 F fewer", "formula": "Zr₃₆C₁₅H₃O₅₄F₆₃", "other_starts_relaxed_by_dft_lie_higher_by_eV": [0.09, 0.27, 0.39, 0.41, 0.45, 0.66, 1.52, 1.67, 1.72, 1.8], "bonded_neighbours_Å": {"Zr111": "F129 2.13, F126 2.14, F123 2.18, O130 2.13, O156 2.13, O142 2.17, O170 2.19, O144 2.21"}, "bonds_that_tie_it_to_the_surface_Å": {"Zr111": [2.13, 2.14, 2.18]}, "ligands'_bonds_to_metal_atoms_Å": ["hfac: O130–Zr111 2.13, O142–Zr111 2.17", "hfac: O144–Zr111 2.21, O156–Zr111 2.13", "hfac: O158–Zr102 2.14, O170–Zr111 2.19"], "rise_from_its_starting_place_Å": -0.06, "bader_charges_e": {"Zr111": 2.83, "O130": -1.21, "O142": -1.19, "O144": -1.19, "O156": -1.22, "O158": -1.24, "O170": -1.22, "sum over the ligands": -2.0}, "gap_eV": {"r²SCAN+rVV10": 3.02, "HSE06-D3(BJ)": 3.82}, "dipole_e_Å": 0.83}, {"state": "the surface with 4 hfac on its Zr atom and 4 F fewer", "formula": "Zr₃₆C₂₀H₄O₅₆F₆₈", "other_starts_relaxed_by_dft_lie_higher_by_eV": [0.25, 0.25, 0.59, 0.93, 0.93, 0.95, 1.81, 1.91, 1.96], "bonded_neighbours_Å": {"Zr111": "F126 2.11, O169 2.13, O155 2.14, O129 2.17, O143 2.20, O157 2.21, O171 2.21, O141 2.21"}, "bonds_that_tie_it_to_the_surface_Å": {"Zr111": [2.11]}, "ligands'_bonds_to_metal_atoms_Å": ["hfac: O129–Zr111 2.17, F139–Zr103 2.40, O141–Zr111 2.21", "hfac: O143–Zr111 2.20, O155–Zr111 2.14", "hfac: O157–Zr111 2.21, O169–Zr111 2.13", "hfac: O171–Zr111 2.21, O183–Zr102 2.12"], "rise_from_its_starting_place_Å": 1.02, "bader_charges_e": {"Zr111": 2.81, "O129": -1.21, "O141": -1.21, "O143": -1.19, "O155": -1.21, "O157": -1.2, "O169": -1.2, "O171": -1.22, "O183": -1.24, "sum over the ligands": -2.75}, "gap_eV": {"r²SCAN+rVV10": 2.78, "HSE06-D3(BJ)": 3.59}, "band_edges_from_the_vacuum_eV": {"r²SCAN+rVV10": {"highest_filled": -7.25, "lowest_empty": -4.47}, "HSE06-D3(BJ)": {"highest_filled": -7.73, "lowest_empty": -4.15}}, "dipole_e_Å": 0.79, "positions_Å": "Zr102 -1.75 -0.31 14.70; Zr103 -2.47 -7.73 14.63; Zr111 -1.93 -3.76 19.18; F126 -2.05 -3.61 17.08; O129 -3.96 -4.14 19.86; C130 -4.67 -5.17 19.99; C131 -6.01 -4.92 20.69; F132 -5.82 -4.19 21.80; F133 -6.62 -6.06 21.05; F134 -6.83 -4.24 19.88; C135 -4.38 -6.45 19.52; C136 -3.27 -6.63 18.71; C137 -2.95 -8.04 18.22; F138 -2.12 -8.64 19.06; F139 -2.24 -7.95 17.01; F140 -4.00 -8.80 18.01; O141 -2.42 -5.76 18.37; H142 -5.07 -7.26 19.69; O143 -3.19 -1.99 18.84; C144 -3.59 -1.08 19.60; C145 -4.74 -0.25 19.02; F146 -5.89 -0.91 19.24; F147 -4.58 -0.09 17.72; F148 -4.83 0.95 19.60; C149 -3.12 -0.79 20.89; C150 -2.15 -1.59 21.46; C151 -1.52 -1.18 22.80; F152 -0.23 -0.85 22.59; F153 -1.55 -2.19 23.66; F154 -2.13 -0.13 23.35; O155 -1.66 -2.65 20.99; H156 -3.50 0.07 21.41; O157 -1.74 -5.18 20.86; C158 -0.85 -5.98 21.24; C159 -1.24 -6.79 22.48; F160 -0.27 -7.62 22.88; F161 -2.33 -7.52 22.21; F162 -1.53 -5.97 23.50; C163 0.39 -6.19 20.64; C164 0.69 -5.51 19.47; C165 1.98 -5.84 18.71; F166 2.90 -6.42 19.48; F167 1.65 -6.69 17.73; F168 2.52 -4.75 18.17; O169 -0.03 -4.67 18.88; H170 1.09 -6.90 21.05; O171 -0.53 -2.15 18.62; C172 0.33 -1.28 18.85; C173 1.58 -1.68 19.66; F174 1.35 -2.76 20.42; F175 2.59 -1.96 18.82; F176 1.99 -0.69 20.47; C177 0.24 0.07 18.49; C178 -0.73 0.61 17.66; C179 -1.14 2.06 17.96; F180 -0.19 2.74 18.62; F181 -2.22 1.97 18.78; F182 -1.49 2.76 16.89; O183 -1.41 0.00 16.77; H184 0.89 0.76 19.00"}, {"state": "Hhfac", "formula": "C₅H₂O₂F₆", "bonded_neighbours_Å": {"H1": "O14 1.01"}, "bader_charges_e": {"H1": 0.65, "O14": -1.16}}, {"state": "HF", "formula": "HF", "bonded_neighbours_Å": {"H1": "F2 0.92"}, "bader_charges_e": {"H1": 0.72, "F2": -0.72}}, {"state": "the surface without its Zr atom and 4 F", "formula": "Zr₃₅O₄₈F₄₄", "other_starts_relaxed_by_dft_lie_higher_by_eV": [0.06, 0.09, 0.1, 0.12, 0.15, 1.17, 1.21, 1.3, 1.33, 1.37], "bonded_neighbours_Å": {"F123": "Zr105 1.89", "F126": "Zr111 1.89", "F121": "Zr102 1.89", "Zr105": "F123 1.89, F99 2.23, O92 2.12, O109 2.15, O89 2.19, O86 2.23, O79 2.25", "F124": "Zr106 1.90", "Zr112": "F127 1.88, F117 2.12, F100 2.24, F114 2.41, O85 2.06, O109 2.15, O89 2.16", "Zr106": "F124 1.90, F119 2.19, O88 2.11, O108 2.13, O85 2.16, O91 2.25, O80 2.30"}, "gap_eV": {"r²SCAN+rVV10": 4.55, "HSE06-D3(BJ)": 5.69}, "dipole_e_Å": 0.01, "positions_Å": "Zr105 8.45 9.46 14.56; Zr106 14.61 13.20 14.60; Zr112 11.37 10.92 15.24; F121 5.50 10.90 16.69; F123 8.24 9.57 16.44; F124 14.81 12.93 16.47; F126 4.81 7.33 17.01"}, {"state": "Zr(hfac)₄", "formula": "ZrC₂₀H₄O₈F₂₄", "bonded_neighbours_Å": {"Zr1": "8 O at 2.16 to 2.20"}, "bader_charges_e": {"Zr1": 2.77, "O2": -1.2, "O14": -1.2, "O16": -1.21, "O28": -1.21, "O30": -1.21, "O42": -1.21, "O44": -1.2, "O56": -1.2}, "homo_lumo_gap_eV": {"r²SCAN+rVV10": 3.01, "HSE06-D3(BJ)": 3.83}, "positions_Å": "Zr1 10.55 10.51 11.14; O2 10.20 9.65 9.14; C3 10.80 8.77 8.48; C4 10.19 8.54 7.09; F5 8.91 8.17 7.21; F6 10.22 9.68 6.39; F7 10.83 7.60 6.39; C8 11.93 8.05 8.86; C9 12.52 8.25 10.10; C10 13.76 7.45 10.49; F11 14.78 8.28 10.75; F12 14.15 6.61 9.52; F13 13.52 6.73 11.59; O14 12.14 9.05 11.00; H15 12.36 7.33 8.18; O16 8.82 11.07 12.37; C17 8.01 10.42 13.07; C18 7.16 11.31 14.00; F19 6.23 10.61 14.66; F20 7.97 11.89 14.91; F21 6.55 12.27 13.31; C22 7.83 9.04 13.09; C23 8.56 8.26 12.21; C24 8.32 6.74 12.15; F25 9.45 6.09 12.44; F26 7.94 6.39 10.92; F27 7.38 6.34 13.01; O28 9.44 8.65 11.40; H29 7.09 8.60 13.73; O30 11.23 12.36 12.07; C31 11.38 12.74 13.26; C32 11.60 14.26 13.39; F33 12.67 14.62 12.69; F34 10.54 14.91 12.90; F35 11.77 14.64 14.66; C36 11.38 11.94 14.40; C37 11.26 10.56 14.26; C38 11.31 9.67 15.50; F39 11.57 10.36 16.62; F40 10.12 9.06 15.66; F41 12.24 8.72 15.36; O42 11.09 9.93 13.19; H43 11.52 12.38 15.37; O44 12.10 11.39 9.85; C45 12.07 12.26 8.95; C46 13.43 12.50 8.28; F47 13.84 11.36 7.70; F48 14.34 12.85 9.19; F49 13.38 13.45 7.34; C50 10.96 12.98 8.51; C51 9.71 12.77 9.10; C52 8.50 13.58 8.60; F53 7.55 12.75 8.16; F54 8.82 14.42 7.60; F55 7.99 14.30 9.60; O56 9.42 11.98 10.03; H57 11.06 13.70 7.72"}, {"state": "ZrF₄", "formula": "ZrF₄", "bonded_neighbours_Å": {"Zr1": "F5 1.90, F3 1.90, F2 1.90, F4 1.90"}, "bader_charges_e": {"Zr1": 2.75, "F5": -0.69}}]}, "notes_on_the_results": {"doubts": ["In the surface with 3 hfac on its Zr atom and 3 F fewer the ligands come within 2.5 Å of their periodic images, so its energy is that of a crowded layer.", "In the surface with 4 hfac on its Zr atom and 4 F fewer the ligands come within 2.6 Å of their periodic images, so its energy is that of a crowded layer."]}, "run_times": ["r²SCAN+rVV10 relaxation in our DFT code, with the learned potential PET-MAD choosing the steps, 71 runs (127 to 184 atoms): 41 to 488 s each on 16 vCPUs (AMD EPYC, AMD EPYC 9755, Intel Xeon, Intel Xeon 6975P-C).", "r²SCAN+rVV10 single point in our DFT code, with a search for lower electronic states, 71 runs (127 to 184 atoms): 79 to 671 s each on 16 vCPUs (AMD EPYC, AMD EPYC 9755, Intel Xeon).", "search for low forms with the learned potential PET-MAD and D3(BJ), 18 runs (127 to 184 atoms): 1,360 to 5,930 s each on 16 vCPUs (AMD EPYC, Intel Xeon).", "search for low forms with the learned potential PET-MAD and D3(BJ), 2 runs (132 atoms): 2,909 to 4,368 s each on 32 vCPUs (AMD EPYC, Intel Xeon).", "rev-vdW-DF2 single point in our DFT code, with a search for lower electronic states, 5 runs (127 to 184 atoms): 92 to 178 s each on 16 vCPUs (AMD EPYC, AMD EPYC 9755).", "RPBE single point in our DFT code, with a search for lower electronic states, 5 runs (127 to 184 atoms): 45 to 140 s each on 16 vCPUs (AMD EPYC, AMD EPYC 9755).", "HSE06-D3(BJ) single point in our DFT code, with a search for lower electronic states, 5 runs (127 to 184 atoms): 18 to 31 s each on one H100.", "ωB97M-V single point in our DFT code, with a search for lower electronic states, 5 runs (127 to 184 atoms): 46 to 71 s each on one H100.", "search for a molecule's low forms with the learned potential OrbMol-v2, 4 runs (2 to 57 atoms): 13 to 779 s each on 8 vCPUs (AMD EPYC, Intel Xeon).", "r²SCAN+rVV10 relaxation of a molecule in our DFT code, with the learned potential OrbMol-v2 choosing the steps, 4 runs (2 to 57 atoms): 12 to 97 s each on 16 vCPUs (AMD EPYC).", "r²SCAN+rVV10 single point of a molecule in our DFT code, with a search for lower electronic states, 2 runs (15 to 57 atoms): 29 to 114 s each on 16 vCPUs (AMD EPYC).", "rev-vdW-DF2 single point of a molecule in our DFT code, with a search for lower electronic states, 2 runs (15 to 57 atoms): 20 to 62 s each on 16 vCPUs (AMD EPYC).", "RPBE single point of a molecule in our DFT code, with a search for lower electronic states, 2 runs (15 to 57 atoms): 13 to 34 s each on 16 vCPUs (AMD EPYC).", "HSE06-D3(BJ) single point of a molecule in our DFT code, with a search for lower electronic states, 3 runs (5 to 57 atoms): 12 to 19 s each on one H200.", "ωB97M-V single point of a molecule in our DFT code, with a search for lower electronic states, 2 runs (5 to 15 atoms): 14 to 22 s each on one H200.", "r²SCAN+rVV10 single point of a molecule in our DFT code, with a search for lower electronic states, 2 runs (2 to 5 atoms): 32 to 44 s each on 8 vCPUs (AMD EPYC).", "rev-vdW-DF2 single point of a molecule in our DFT code, with a search for lower electronic states, 2 runs (2 to 5 atoms): 18 to 20 s each on 8 vCPUs (AMD EPYC).", "RPBE single point of a molecule in our DFT code, with a search for lower electronic states, 2 runs (2 to 5 atoms): 9 to 12 s each on 8 vCPUs (AMD EPYC).", "HSE06-D3(BJ) single point of a molecule in our DFT code, with a search for lower electronic states (2 atoms): 19 s on 8 vCPUs (AMD EPYC).", "ωB97M-V single point of a molecule in our DFT code, with a search for lower electronic states (2 atoms): 66 s on 8 vCPUs (AMD EPYC).", "ωB97M-V single point of a molecule in our DFT code, with a search for lower electronic states (57 atoms): 56 s on one H100."]}